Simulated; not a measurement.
{"formula": "V2Fe3", "space_group": "I4/mmm", "property": "Bader charges", "method": {"name": "r²SCAN, with Bader's analysis of the density", "program": "our DFT code", "known_error": "In our tests on over 100 crystals, our DFT code's and VASP's mean charges of an element differed by 0.01 e in the median, and by about 0.3 e at most, in perchlorates, where our DFT code's match a calculation with all the electrons."}, "notes": ["Sites are numbered by element in the order of the structure's list, and are given only where an element's atoms differ by 0.05 e or more.", "A Bader charge is not an oxidation state: in a salt it's usually smaller, and in an alloy it also counts how the atoms share the space.", "Our own script averages the atoms' charges, and gives any maximum of the density on a bond between two like atoms of a non-metal or metalloid to those atoms.", "Electrons between the atoms, as in an electride, count as an atom's unless the density has a maximum there.", "The remaining notes are on the crystal's structure and ground state.", "r²SCAN puts the magnetic metals Cr, Fe and Co too low in energy beside many of their compounds, so one that has been made can seem unstable, most of all where that element is among its competing phases.", "r²SCAN can give a metal moments that are too large, or that the real one lacks, and can choose the wrong order."], "structure": {"cell": {"a": 2.941, "c": 14.378}, "sites": [["V", "4e", 0, 0, 0.3977], ["Fe", "2a", 0, 0, 0], ["Fe", "4e", 0, 0, 0.2009]], "relaxed_in": "r²SCAN", "starting_structure": "a calculated one from the Alexandria database"}, "values": {"mean_charges_e": {"V": 0.82, "Fe": -0.54}, "charges_of_unlike_sites_e": {"Fe1": -0.8, "Fe2": -0.42}, "mean_basin_volumes_Å3": {"V": 10.5, "Fe": 13.7}}, "ground_state": {"method": "r²SCAN", "program": "our DFT code", "energy_above_hull_meV_per_atom": 25, "magnetic_order": "ferrimagnetic"}, "run_times": {"this_property": ["Our DFT code, r²SCAN single point with Bader charges (5 atoms, 1,600 k-points, spin-polarised): 52 s on 4 vCPUs (AMD EPYC)."]}}